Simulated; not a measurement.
{"formula": "Ba8Sr6Ir", "space_group": "R-3", "property": "relaxed structure and formation energy", "method": {"name": "r²SCAN", "program": "dft", "known_error": "On alloys and other crystals with few anions or none in our tests, it missed measured formation enthalpies by 0.05 eV per atom and volumes by 1.5% on average. Its competing phases and elements may have used any of our builds. Put on one zero, their energies agreed within 0.13 meV per atom in nine of ten, but about one magnetic run in fifty ended in another state."}, "notes": ["A learned potential took the relaxation's first steps, and DFT finished it. No distortion of lower symmetry was looked for, except any that an order of spins or orbitals brings, so the crystal may be unstable against one.", "The values with spin–orbit coupling rest on a further run, with no atom moved and the spins started along c. All the others leave it out.", "The hull is built from a list of measured and predicted phases of these elements, in the same method. Most of those were relaxed by a learned potential and then loosely by DFT, which in a few left the potential's cell as it was.", "In our tests the cohesive energies of 22 transition metals missed by 0.4 eV per atom on average, and a compound carries its elements' errors in proportion.", "The states at the Fermi level are averaged over about 0.1 eV.", "A label such as Ba1 counts that element's sites, in the structure's order.", "The formation energy is relative to bcc Ba, fcc Sr (ferromagnetic in r²SCAN, unlike the real metal; the moments lower that metal by about 8 meV per Sr atom) and fcc Ir.", "Our list of phases has no other structure of this formula, so none was compared.", "r²SCAN can give a metal moments that are too large, or that the real one lacks, and can choose the wrong order."], "caution": "Some of these results are doubtful; see the notes after them.", "structure": {"cell": {"a": 11.827, "c": 21.984}, "sites": [["Ba", "6c", 0, 0, 0.2554], ["Ba", "18f", 0.046, 0.2296, 0.9205], ["Sr", "18f", 0.0575, 0.2368, 0.4194], ["Ir", "3a", 0, 0, 0]], "relaxed_in": "r²SCAN", "before_relaxation": {"source": "a calculated one from the Alexandria database", "space_group": "R-3", "cell": {"a": 11.692, "c": 21.643}, "sites": [["Ba", "6c", 0, 0, 0.2542], ["Ba", "18f", 0.0456, 0.2341, 0.9194], ["Sr", "18f", 0.0512, 0.2347, 0.4178], ["Ir", "3a", 0, 0, 0]]}}, "values": {"formation_energy_eV_per_atom": -0.088, "energy_above_hull_meV_per_atom": 2, "cohesive_energy_eV_per_atom": 2.37, "band_gap_eV": 0.0, "states_at_fermi_level_per_eV_per_atom": 0.87, "unenhanced_sommerfeld_coefficient_mJ_per_K2_per_mol_of_atoms": 2.04, "density_g_per_cm3": 3.4, "volume_Å3_per_atom": 59.18, "magnetic_order": "ferromagnetic", "kind_of_order_is_decided_in_this_method": false, "net_moment_μB_per_formula_unit": 1.05, "formation_energy_with_spin_orbit_eV_per_atom": -0.08, "band_gap_with_spin_orbit_eV": 0.0, "states_at_fermi_level_with_spin_orbit_per_eV_per_atom": 0.87, "dimensions_of_bonding": 3, "is_polar": false, "nearest_neighbours_Å": {"Ba–Ir": 3.04, "Sr–Sr": 4.36, "Ba–Sr": 4.4}, "neighbours": {"Ba1": "6 Sr (3 at 4.40 and 3 at 4.46 Å) and 6 Ba (3 at 4.55 and 3 at 4.60 Å) [cuboctahedron]", "Ba2": "1 Ir at 3.04 Å, 7 Ba at 4.29 to 4.67 Å and 5 Sr at 4.44 to 4.59 Å", "Sr": "5 Sr (2 at 4.36, 2 at 4.38 and 1 at 4.51 Å) and 7 Ba at 4.40 to 4.59 Å [cuboctahedron]", "Ir": "6 Ba at 3.04 Å [octahedron]"}, "lowest_mixture_of_other_formulas": [{"formula": "Ba6Ir", "space_group": "Pnma", "share_of_atoms": 0.467, "formation_energy_eV_per_atom": -0.181, "structure_is_from": "Alexandria"}, {"formula": "BaSr17", "space_group": "C2/m", "share_of_atoms": 0.406, "formation_energy_eV_per_atom": -0.006, "structure_is_by_analogy": true}, {"formula": "Ba13Sr2", "space_group": "P-1", "share_of_atoms": 0.128, "formation_energy_eV_per_atom": -0.022, "structure_is_from": "Alexandria"}], "energy_above_that_mixture_meV_per_atom": 2}, "notes_on_the_results": {"notes": ["A rougher run with slight opposed spins ended close enough in energy to parallel spins that those may not be the lowest, so the kind of order isn't decided.", "The relaxed crystal is itself among the listed phases, one from Alexandria."]}, "run_times": {"relaxation_and_ground_state": ["The learned potential PET-MAD, first guess at the structure, which DFT may not use (15 atoms): 14 s on 4 vCPUs (AMD EPYC).", "r²SCAN single point, 8 runs (spin-polarised): from 16 s (15 atoms, 3×3×3 k-mesh) to 4.3 min (30 atoms, 32 k-points, light settings) on 16 vCPUs (AMD EPYC), summing to 9.6 min.", "r²SCAN single point (15 atoms, 50 k-points, light settings): 16 s on 4 vCPUs (AMD EPYC).", "r²SCAN relaxation, 4 runs (15 atoms): from 20 s (50 k-points, 5 steps) to 3.1 min (5×5×5 k-mesh, spin-polarised, 2 steps) on 16 vCPUs, summing to 4.8 min.", "r²SCAN single point with band energies (15 atoms, 5×5×5 k-mesh, bands at 70 k-points, spin-polarised): 1.8 min on 16 vCPUs (AMD EPYC).", "r²SCAN single point with density of states (15 atoms, 3×3×3 k-mesh, 6×6×6 k-mesh for the density of states, spin-polarised): 38 s on 16 vCPUs (AMD EPYC).", "r²SCAN+SOC single point with density of states (15 atoms, 3×3×3 k-mesh, 6×6×6 k-mesh for the density of states): 2.4 min on 16 vCPUs (AMD EPYC).", "Together these used 5.2 vCPU-hours."]}}